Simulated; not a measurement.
{"formula": "TlScGeBr6", "space_group": "P312", "property": "spin–orbit splittings at the band edges", "method": {"name": "r²SCAN with spin–orbit coupling", "program": "dft", "known_error": "In our tests on 11 semiconductors with no atom heavier than tellurium, r²SCAN's split-off energies were typically 5% under the measured ones (in Carrier and Wei, arXiv:cond-mat/0403409), while its gaps are usually too narrow, and its spin splittings have had only one test against measurement (Sakano et al., arXiv:1205.3005)."}, "notes": ["The bands, and so the gap, were made self-consistent with spin–orbit coupling, with no atom moved.", "Coordinates of k are in the reciprocal axes of the conventional cell.", "The remaining notes are on the crystal's structure and ground state.", "The gap of a halide in r²SCAN+rVV10 is typically 25 to 35% too narrow, by our tests."], "values": {"r²SCAN_gap_without_the_coupling_eV": 2.73, "r²SCAN_gap_with_the_coupling_eV": 2.65, "valence_top_at": "near k = (0, 0, 0.08)", "conduction_bottom_at": "near k = (0.21, 0.21, 0.42)", "valence_spin_splitting_meV": 42, "valence_spin_splitting_coefficient_α_eV_Å": 0.28, "conduction_spin_splitting_meV": 49}, "structure": {"cell": {"a": 7.064, "c": 6.893}, "sites": [["Tl", "1a", 0, 0, 0], ["Sc", "1d", "1/3", "2/3", 0.5], ["Ge", "1f", "2/3", "1/3", 0.5], ["Br", "6l", 0.0139, 0.3797, 0.2742]], "relaxed_in": "r²SCAN+rVV10", "starting_structure": "a calculated one from the Alexandria database"}, "ground_state": {"method": "r²SCAN+rVV10", "program": "dft", "energy_above_hull_meV_per_atom": 35, "magnetic_order": "none"}, "notes_on_the_results": {"notes": ["Without the coupling, neither edge is a threefold level that lies clear of the other bands, so no split-off energy is given.", "Spins at the valence edge: the band's two branches lie 42 meV apart. The edge lies 0.076 Å⁻¹ from Γ, where time reversal makes them meet, and 12 meV higher than the band there. Near Γ they part by 2αk, with a linear coefficient α of 0.28 eV Å in every direction. The spins point towards the point or away from it, in a radial pattern, one way where k lies along [0 0 1] and the other way where it lies across that. Their component along any one axis makes up at most 38% of their squared length, with each direction of k weighted by its splitting squared. Rashba's pattern makes up 0% of the spins' squared length, with the same weights.", "Spins at the conduction edge: the band's two branches lie 49 meV apart. The edge is a valley away from the k-points at which time reversal makes them meet, so it has no linear coefficient. Of such points the band comes nearest to the edge at L, 65 meV higher, near which its branches part by 2αk, with α of 0.20 eV Å along [0 3 −1], 0.10 along [2 1 0], and next to nothing at right angles to both."]}, "run_times": {"this_property": ["r²SCAN single point, 2 runs (9 atoms): 11 s (4×4×4 k-mesh) and 17 s (150 k-points) on 4 vCPUs (Intel Xeon).", "r²SCAN single point with band energies, 3 runs (9 atoms, 4×4×4 k-mesh): from 18 s (bands at 18 k-points) to 22 s (bands at 35 k-points) on 4 vCPUs (Intel Xeon), summing to 59 s.", "r²SCAN+SOC single point with band energies (9 atoms, 4×4×4 k-mesh, with a search for the band edges over many further k-points): 47 s on 16 vCPUs (Intel Xeon).", "Together these used 18 vCPU-minutes."]}}